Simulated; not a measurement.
{"formula": "RhPtZn2", "space_group": "Fm-3m", "property": "electron–phonon coupling and superconductivity", "method": {"name": "Harmonic phonons and their coupling to the electrons by linear response in PBEsol, with spin–orbit coupling, and then the isotropic Eliashberg equations, with an assumed μ* of 0.13, the conventional value (arXiv:cond-mat/9604124), which we take at the phonons' root mean square energy", "program": "dft", "known_error": "In our tests on 11 heavy superconductors it gave 0.4 to 3.4 times the measured transition temperatures, and typically 0.8 times."}, "notes": ["The mesh of phonons stands for a supercell 13 Å wide. The electrons' smearing of 0.4 eV, with which the phonons were calculated, can hide a weak charge-density wave. For the sums over the Fermi surface, the phonons and their coupling were interpolated onto a much denser mesh.", "A transition temperature of zero means that none was found down to 0.1 K.", "It's in PBEsol since we don't run r²SCAN's linear response with spin–orbit coupling."], "caution": "Some of these results are doubtful; see the notes after them.", "structure": {"cell": {"a": 6.019}, "sites": [["Rh", "4a", 0, 0, 0], ["Pt", "4b", 0.5, 0.5, 0.5], ["Zn", "8c", 0.25, 0.25, 0.25]], "relaxed_in": "r²SCAN", "starting_structure": "a calculated one from the Open Quantum Materials Database"}, "values": {"electron_phonon_coupling_lambda": 0.1, "lambda_by_the_element_that_moves": {"Rh": 0.03, "Pt": 0.03, "Zn": 0.03}, "three_lowest_branches_share_of_lambda_percent": 48, "most_strongly_coupled_share_of_the_zone_that_gives_half_of_lambda_percent": 39, "superconducting_temperature_K": 0.0, "superconducting_temperature_at_other_mu_star_K": {"0.10": 0, "0.16": 0}, "superconducting_temperature_anisotropic_K": 0.0, "sommerfeld_coefficient_with_phonon_enhancement_mJ_per_K2_per_mol_of_formula_units": 3.2, "states_of_both_spins_at_fermi_level_per_eV_per_atom": 0.31, "plasma_energy_eV": 5.8, "root_mean_square_fermi_speed_1e6_m_per_s": 0.74, "coupling_weighted_logarithmic_mean_phonon_energy_meV": 13, "coupling_weighted_root_mean_square_phonon_energy_meV": 17, "lambda_times_mean_square_phonon_energy_meV2": 27, "phonon_energy_below_which_half_of_lambda_lies_meV": 14, "highest_phonon_energy_meV": 31}, "ground_state": {"method": "r²SCAN", "program": "dft", "energy_above_hull_meV_per_atom": 0, "magnetic_order": "none"}, "notes_on_the_results": {"notes": ["The values aren't for the structure given, but for the one to which it relaxes again in PBEsol without spin–orbit coupling, where its volume is 1.3% smaller.", "With an eighth of the points on the mesh for the Fermi surface, λ comes out 1% higher. The full mesh's density of states is within 3% of the converged one. The phonons' own mesh wasn't refined. The phonons were calculated directly at none of the wavevectors that would double the primitive cell, so an instability there could be missed."]}, "run_times": {"this_property": ["PBEsol single point (4 atoms, 6×6×6 k-mesh): 5 s on 4 vCPUs (Intel Xeon).", "PBEsol relaxation, 2 runs (4 atoms): 7 s (9×9×9 k-mesh, 5 steps) and 12 s (16×16×16 k-mesh, 4 steps) on 4 vCPUs (Intel Xeon).", "PBEsol+SOC DFPT electron–phonon coupling with its ground state, Boltzmann resistivity and Eliashberg equations (4 atoms, 9×9×9 k-mesh, 3×3×3 q-mesh, 24×24×24 fine k- and q-mesh): 20 min on 60 vCPUs (Intel Xeon).", "Together these used 20 vCPU-hours."]}}